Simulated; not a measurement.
{"formula": "Cu2HgSiSeS3", "space_group": "Cm", "property": "Seebeck coefficient against doping and temperature", "of": {"carriers": "holes"}, "method": {"name": "Boltzmann equation at a constant relaxation time, on HSE06's bands with spin–orbit coupling, as our own script fitted them to its levels and r²SCAN's", "program": "Our DFT code and BoltzTraP2 26.3.1", "known_error": "In our tests on 16 doped crystals with gaps under 1 eV in r²SCAN, it missed 66 measured coefficients by 20 μV/K in the median, and nine in ten by under 70."}, "notes": ["BoltzTraP2 interpolated the bands from 569 k-points that symmetry leaves distinct, and misses further points near the edges by about 2 meV.", "Each mass is that of one parabolic band with as many holes and the same conductivity or Seebeck coefficient.", "The values without an axis are for grains of all orientations side by side. In so low a symmetry the axes are the conductivity's principal ones, which are found anew at each doping and temperature.", "While one sign of carrier conducts, the coefficient depends on how the relaxation time changes with energy, and not on its length. The second set of values has scattering in proportion to the density of states, which in doped crystals missed measurements by more, nearly always falling short, and sometimes had the wrong sign.", "Doping only moves the Fermi level in the static crystal's bands, which is crude at 10²¹ per cm³. Phonon drag and polarons are left out, and whether the crystal can be so doped or so heated isn't calculated.", "The remaining notes are on the crystal's structure and ground state.", "r²SCAN puts Cu's and Ag's filled d levels too high, so such a compound's gap is typically 0.6 to 1.1 eV too narrow, and can close."], "caution": "Some of these results are doubtful; see the notes after them.", "structure": {"cell": {"a": 7.843, "b": 7.825, "c": 6.487, "beta": 126.53}, "sites": [["Cu", "4b", 0, 0.2352, 0], ["Hg", "2a", 0.4923, 0, 0.488], ["Si", "2a", 0.9786, 0, 0.4771], ["Se", "2a", 0.3418, 0, 0.7573], ["S", "2a", 0.8973, 0, 0.7409], ["S", "4b", 0.3579, 0.2832, 0.2236]], "relaxed_in": "r²SCAN", "starting_structure": "a calculated one from the Open Quantum Materials Database"}, "values": {"net_doping_per_cm3": [1e+18, 1e+19, 1e+20, 1e+21], "seebeck_coefficient_microvolt_per_K": {"300 K": [503, 310, 162, 90], "600 K": [677, 480, 296, 150], "900 K": [759, 562, 367, 190]}, "seebeck_coefficient_with_scattering_by_density_of_states_microvolt_per_K": {"300 K": [410, 217, 53, 26], "600 K": [538, 342, 157, 49], "900 K": [610, 429, 237, 87]}, "seebeck_coefficient_by_axis_microvolt_per_K": {"best conducting": {"300 K": [479, 285, 128, 64], "600 K": [628, 432, 249, 166], "900 K": [719, 522, 329, 200]}, "second": {"300 K": [571, 378, 220, 108], "600 K": [732, 535, 342, 120], "900 K": [786, 588, 391, 167]}, "third": {"300 K": [576, 385, 236, 104], "600 K": [741, 543, 350, 171], "900 K": [797, 599, 402, 210]}}, "conductivity_over_relaxation_time_1e18_per_ohm_m_s": {"300 K": [0.051, 0.5, 4.1, 30], "600 K": [0.034, 0.34, 3.2, 27], "900 K": [0.027, 0.27, 2.6, 23]}, "conductivity_over_relaxation_time_by_axis_1e18_per_ohm_m_s": {"best conducting": {"300 K": [0.11, 1.1, 8.0, 35], "600 K": [0.056, 0.56, 4.9, 31], "900 K": [0.035, 0.35, 3.4, 27]}, "second": {"300 K": [0.025, 0.26, 2.8, 33], "600 K": [0.03, 0.3, 3.0, 30], "900 K": [0.028, 0.28, 2.8, 26]}, "third": {"300 K": [0.014, 0.14, 1.5, 20], "600 K": [0.017, 0.17, 1.8, 19], "900 K": [0.017, 0.17, 1.7, 17]}}, "undoped_seebeck_coefficient_microvolt_per_K": {"900 K": -464}, "undoped_seebeck_coefficient_with_scattering_by_density_of_states_microvolt_per_K": {"900 K": -760}, "undoped_seebeck_coefficient_by_axis_microvolt_per_K": {"best conducting": {"900 K": -471}, "second": {"900 K": -479}, "third": {"900 K": -434}}, "undoped_conductivity_over_relaxation_time_1e18_per_ohm_m_s": {"900 K": 0.0013}, "undoped_conductivity_over_relaxation_time_by_axis_1e18_per_ohm_m_s": {"best conducting": {"900 K": 0.0015}, "second": {"900 K": 0.0014}, "third": {"900 K": 0.00096}}, "undoped_carriers_of_each_sign_per_cm3": {"900 K": 9200000000000000.0}, "fermi_level_below_the_valence_band_top_eV": {"300 K": [-0.08, -0.02, 0.06, 0.18], "600 K": [-0.25, -0.13, -0.01, 0.15], "900 K": [-0.46, -0.28, -0.1, 0.1]}, "conductivity_mass_in_electron_masses": {"300 K": [0.55, 0.56, 0.69, 0.95], "600 K": [0.82, 0.83, 0.87, 1.1], "900 K": [1.1, 1.1, 1.1, 1.2]}, "seebeck_mass_in_electron_masses": {"300 K": [1.1, 1.1, 1.5, 3.2], "600 K": [2.1, 2.1, 2.3, 3.0], "900 K": [2.6, 2.6, 2.7, 2.9]}, "highest_power_factor_over_relaxation_time_1e10_W_per_m_K2_s": {"300 K": 24, "600 K": 60, "900 K": 84}, "doping_at_that_power_factor_per_cm3": {"300 K": 1e+21, "600 K": 1e+21, "900 K": 1e+21}, "seebeck_coefficient_at_that_power_factor_microvolt_per_K": {"300 K": 90, "600 K": 150, "900 K": 190}, "with_a_coefficient_of_at_least_100_microvolt_per_K": {"highest_power_factor_over_relaxation_time_1e10_W_per_m_K2_s": {"300 K": 23}, "doping_at_that_power_factor_per_cm3": {"300 K": 8e+20}, "seebeck_coefficient_at_that_power_factor_microvolt_per_K": {"300 K": 100}}, "gap_of_these_bands_eV": 1.39}, "ground_state": {"method": "r²SCAN", "program": "our DFT code", "energy_above_hull_meV_per_atom": 30, "magnetic_order": "none"}, "repeats": [{"of": "Boltzmann transport at a constant relaxation time", "report": ["VASP repeated HSE06, without spin–orbit coupling and on a coarser k-mesh, at 44 of the fit's k-points, chiefly those near the carriers' band edges. Its levels near the edges there differ from our DFT code's by up to 13 meV, and the fit was made again with those differences added. What the finer mesh and the coupling do to the bands is still our DFT code's, and is unchecked. The interpolation, the sums and what is assumed of the scattering are the same for both codes.", "The bands then have a gap of 1.38 eV.", "At the same dopings, the Seebeck coefficients in μV/K are 504, 311, 162 and 90 at 300 K; 677, 480, 296 and 150 at 600 K; 759, 562, 367 and 190 at 900 K.", "Undoped, the coefficient is −462 at 900 K.", "The doped conductivities over the relaxation time, in 10¹⁸/(Ω m s), are 0.051, 0.5, 4.1 and 29 at 300 K; 0.034, 0.34, 3.2 and 27 at 600 K; 0.027, 0.27, 2.6 and 23 at 900 K."], "run_times": {"this_calculation": ["Our DFT code, HSE06 single point with band energies, 8 runs (8 atoms, 16 k-points): from 14 s (bands at 5 k-points) to 19 s (bands at 6 k-points) on 16 vCPUs (AMD EPYC), summing to 2.1 min.", "BoltzTraP2, band interpolation and Boltzmann transport (8 atoms, 10 bands, 569 irreducible k-points): 44 s on 4 vCPUs (AMD EPYC).", "BoltzTraP2, band interpolation and search for valleys (8 atoms, 10 bands, 569 irreducible k-points): 41 s on 4 vCPUs (AMD EPYC)."]}}], "notes_on_the_results": {"notes": ["The bands are r²SCAN's, corrected by a fit to HSE06's own levels at 46 k-points. Near the edges the fit misses a point that is left out of it by about 6 meV, on average.", "The bands have a gap of 1.39 eV, against a gap of 0.58 eV in r²SCAN with spin–orbit coupling.", "Within 0.3 eV of their top, the valence bands have maxima at Γ (one valley), at Γ (one valley, 0.09 eV lower), at Γ (one valley, 0.10 eV lower), at the zone-boundary point k = (1, 0, −0.5) (one valley, 0.12 eV lower) and further off at other points. Here k is in the reciprocal axes of the conventional cell. Valleys with a barrier of under 15 meV between them count as one.", "At 900 K and light doping, the undoped crystal's own electrons and holes shrink the second set's values, which then hang on the gap.", "The undoped values hang on the gap, and the coefficient above all on the assumption that electrons and holes have the same relaxation time. At 900 K they hold only for a perfect crystal, since a real one's defects can outnumber so few carriers. At 900 K the coefficient can be tens of μV/K off, since the sums count no state over 18 kT from the Fermi level. At 300 and 600 K the gap is too wide for the sums to give them.", "The highest power factor is sought among the dopings of 10¹⁷ to 10²¹ per cm³ that give the coefficient the carriers' own sign, and leave the Fermi level within 0.5 eV of the gap. At 300, 600 and 900 K it is still rising at one of those limits. At 300 K its coefficient is under 100 μV/K in size, so the carriers' own conduction of heat would leave a poor thermoelectric."]}, "run_times": {"this_property": ["Our DFT code, r²SCAN+SOC single point with band energies, 8 runs (8 atoms, 120 k-points): from 17 s (bands at 10 k-points) to 42 s (bands at 140 k-points) on 16 vCPUs (AMD EPYC), summing to 4.2 min.", "Our DFT code, HSE06+SOC single point with band energies, 2 runs (8 atoms, 3×3×3 k-mesh, light settings): 2.4 min (bands at 20 k-points) and 2.5 min (bands at 16 k-points) on 16 vCPUs (AMD EPYC).", "BoltzTraP2, band interpolation and Boltzmann transport (8 atoms, 10 bands, 569 irreducible k-points): 42 s on 4 vCPUs (AMD EPYC).", "BoltzTraP2, band interpolation and search for valleys (8 atoms, 10 bands, 569 irreducible k-points): 39 s on 4 vCPUs (AMD EPYC)."]}}